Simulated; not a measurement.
{"material": "amorphous SiO₂/largely crystalline HfO₂ with an oxide layer of 75% Gd and 25% Ca", "family": "dipole layers between amorphous silica and largely crystalline hafnia", "design": {"dopant": "Gd", "codopant": "Ca", "share": 25}, "added_cations_1e14_per_cm2": {"Ca": 1.81, "Gd": 5.44}, "method": "Learned potentials made this structure. NEP89 quenched the two films, and PET-MAD relaxed them, and then, with every mass set to 25 u, melted the middle of the stack at 5000 K, held it at 3200 K for 4.5 ps, cooled it to 1400 K in 9 ps and then to 100 K, and relaxed it. r²SCAN in VASP at 420 eV (PAW, Γ point, dipole correction) then relaxed it for up to 12 steps, towards 0.12 eV/Å. Atoms tagged 0 stayed where the potentials put them, and those tagged 2 moved as one body. A threshold shift is the vacuum step of a blank, which is the same stack with a layer of HfO₂, less this stack's. The learned potential is poor for open 4f shells, so it melted Y in place of Gd, and only the DFT relaxation tells the two apart. There Gd is trivalent, with its 4f electrons held in the core, so their levels are left out of the gap. Our DFT code has no PAW file of Eu, Gd or Yb with 4f in the core, so VASP calculated these cells. The undoped ones are our DFT code's.", "check_against_measurements": "This method missed its check: for six elements, differences between mean shifts were 0.32 V off, where 0.25 was allowed and predicting no change gives 0.44. That supports a large change's direction, and not its size. The other quantities are unchecked. No measured shift was compared for Ca. Measured with Gd alone, in other stacks: about −0.35 V from a cap of unknown dose, though +0.11 V without the gate's silicon overlayer (Caraveo-Frescas et al., Applied Physics Letters, 2012).", "limits": "There is no silicon channel, gate metal or fixed charge, and the layer was put at the interface by hand. The potentials have no explicit long-range electrostatics. PET-MAD's energies favour large dipoles more than r²SCAN's do, so it probably exaggerates differences between layers. The slab's free faces can set its gap. The melt's height is fixed by an assumed volume for each oxide, which the added thickness mostly repeats.", "note": "This is one small glass. Its step scatters from glass to glass by 0.6 to 1.2 V, depending on the layer, so only the mean of many is a prediction. A state's shares are of its weight inside VASP's PAW spheres, and another division would give other shares.", "zero_of_the_shifts": "The blank only adds HfO₂ to HfO₂, which should shift nothing, yet its vacuum step lies 0.26 ± 0.05 V from that of the stack with no layer, for an unknown cause. So the zero of these shifts is unsure by about that much, and those from the blank were mostly more negative than the measured ones.", "threshold_shift_of_all_cells_V": {"mean": -0.67, "standard_error": 0.079, "cells": 127, "mean_from_the_stack_with_no_layer": -0.409}, "r2SCAN": {"vacuum_step_hafnia_less_silica_eV": -1.507, "slab_gap_eV": 3.81, "highest_filled_state_shares": {"O": 0.97, "Si": 0.01, "Hf": 0.0, "Gd": 0.01, "Ca": 0.0}, "lowest_empty_state_shares": {"O": 0.13, "Si": 0.0, "Hf": 0.86, "Gd": 0.01, "Ca": 0.0}, "threshold_shift_V": 0.212, "largest_force_left_eV_per_angstrom": 0.362, "dopants": {"Ca": {"effective_coordination_number": 5.93, "oxygen_bond_angstrom": 2.401, "share_of_its_oxygens_on_Si": 0.54, "share_of_its_oxygens_on_Hf": 0.69}, "Gd": {"effective_coordination_number": 5.27, "oxygen_bond_angstrom": 2.286, "share_of_its_oxygens_on_Si": 0.32, "share_of_its_oxygens_on_Hf": 0.71}}, "Si_O_Si_bridges": 41, "oxygens_on_one_Si": 14, "O_O_bonds": 0}, "structure_from_the_learned_potentials": {"cell_angstrom": [10.5, 10.5, 29.0], "elements": "O O Si O O O O Si O O O Si O O O Si O Si Si O O O O O O O Si O Si Si O O O Si O O Si O Si O Si O O O O Si O O Si O Si O O O O Si O O Si O O Si Si O O Si Si O Si Si O O O O Hf O O O O O O O O O Hf Hf O Hf Hf O O Hf O Hf O O O Hf O Hf Hf O O O O O O Hf Hf O O O Hf Hf O O Hf O Hf O O Hf O O O Hf O O O O Hf Hf O Hf O O O Hf O O O O Hf Hf Gd O O O Gd Gd Gd Gd O Ca O O O O Ca O O Gd O", "tags": "1000100110000110010010110010011010101111100110011111001110000100111100112212111222122212111221121121212122212211121212112222122111122211211121211111111111111111111", "positions_angstrom": [[6.686, 10.027, 9.173], [10.329, 9.98, 5.399], [3.38, 1.358, 6.102], [6.757, 5.049, 8.296], [0.858, 9.437, 9.901], [6.169, 8.656, 5.599], [4.841, 9.188, 7.781], [2.307, 7.781, 13.586], [7.686, 2.159, 12.135], [3.032, 5.545, 5.174], [8.821, 7.913, 5.475], [7.364, 7.682, 6.142], [7.902, 3.769, 6.327], [9.861, 9.463, 15.097], [2.854, 2.526, 10.298], [0.332, 0.782, 6.218], [10.494, 8.426, 7.507], [3.948, 2.17, 9.168], [10.331, 9.633, 8.597], [9.469, 2.91, 8.323], [9.076, 4.183, 10.77], [4.723, 3.605, 8.923], [5.007, 6.081, 9.914], [4.61, 0.798, 9.757], [10.488, 4.592, 6.619], [1.016, 7.548, 5.208], [10.144, 3.547, 9.673], [3.54, 8.05, 5.836], [9.413, 3.357, 6.763], [5.632, 7.36, 10.729], [1.88, 2.91, 12.786], [0.295, 0.471, 7.821], [0.346, 2.407, 10.551], [10.304, 8.426, 5.877], [5.773, 7.038, 12.246], [1.853, 0.997, 5.782], [1.037, 9.58, 11.524], [7.177, 7.642, 10.228], [3.976, 2.811, 15.826], [4.809, 2.963, 17.245], [1.717, 2.117, 11.383], [9.912, 2.078, 5.895], [6.963, 6.157, 5.839], [6.486, 4.069, 10.793], [0.738, 4.642, 9.099], [3.625, 4.202, 5.94], [1.872, 6.428, 7.34], [3.618, 6.874, 13.77], [7.581, 8.697, 9.094], [4.737, 8.685, 10.335], [5.741, 4.708, 9.509], [1.658, 0.554, 11.799], [3.558, 1.579, 7.709], [3.666, 2.724, 5.251], [7.894, 10.299, 13.461], [5.097, 9.842, 9.255], [7.381, 1.932, 14.836], [4.324, 0.111, 5.635], [2.386, 6.914, 5.856], [5.187, 4.408, 6.308], [7.48, 7.823, 7.742], [9.132, 9.218, 13.667], [4.714, 9.126, 6.18], [2.556, 3.998, 7.164], [10.16, 9.308, 12.367], [7.772, 3.716, 11.688], [8.184, 1.404, 13.511], [2.419, 3.215, 15.716], [6.7, 4.818, 6.685], [1.29, 4.928, 7.575], [2.161, 8.581, 12.172], [8.962, 9.445, 9.338], [6.402, 5.71, 23.762], [1.152, 8.464, 22.001], [2.232, 5.637, 18.483], [1.144, 5.736, 21.81], [4.391, 10.241, 17.741], [0.03, 1.291, 19.105], [0.238, 4.237, 14.508], [4.656, 8.466, 21.989], [4.655, 0.491, 21.804], [6.402, 0.46, 23.757], [1.453, 9.383, 17.638], [2.9, 5.711, 23.755], [9.905, 9.584, 22.299], [8.15, 1.747, 23.394], [6.653, 6.137, 15.604], [8.151, 6.996, 23.391], [1.157, 2.684, 19.782], [2.952, 7.248, 19.544], [6.435, 7.752, 18.111], [4.652, 1.749, 23.388], [4.651, 3.214, 21.999], [4.601, 3.485, 19.196], [6.447, 9.675, 20.152], [9.902, 8.149, 23.826], [7.995, 0.081, 18.156], [10.493, 4.437, 16.516], [6.4, 8.151, 23.813], [4.397, 0.304, 19.599], [4.652, 7.001, 23.383], [5.826, 1.804, 19.686], [6.4, 2.901, 23.823], [4.287, 5.339, 18.305], [1.148, 3.212, 21.998], [9.899, 5.707, 23.762], [8.158, 8.461, 22.001], [0.873, 2.215, 14.542], [9.897, 4.331, 22.291], [9.899, 2.899, 23.819], [3.156, 1.901, 19.437], [9.024, 8.352, 17.368], [8.081, 8.659, 19.161], [2.898, 4.332, 22.291], [8.094, 2.798, 18.875], [2.905, 8.15, 23.812], [3.228, 10.087, 16.063], [9.905, 0.458, 23.77], [7.926, 6.674, 17.05], [0.633, 6.917, 18.546], [2.899, 2.9, 23.818], [2.905, 9.583, 22.287], [8.158, 0.485, 21.813], [4.653, 5.736, 21.806], [9.871, 9.178, 20.103], [1.15, 1.747, 23.39], [2.906, 0.459, 23.755], [10.14, 2.459, 16.252], [4.94, 9.284, 15.264], [1.536, 0.687, 15.665], [8.29, 4.645, 19.541], [6.402, 4.332, 22.293], [8.148, 3.207, 21.998], [1.149, 6.998, 23.39], [8.26, 6.624, 19.237], [1.095, 3.906, 18.203], [8.149, 5.735, 21.809], [1.288, 8.554, 19.474], [6.248, 4.564, 20.083], [2.868, 9.694, 20.226], [1.147, 0.489, 21.809], [2.839, 4.273, 20.128], [6.408, 9.584, 22.288], [7.735, 1.198, 19.758], [6.754, 4.025, 15.045], [7.816, 4.543, 13.104], [2.218, 8.676, 14.956], [8.567, 4.772, 17.463], [5.703, 7.587, 14.214], [0.539, 7.774, 16.225], [5.078, 6.823, 19.65], [10.231, 0.428, 17.091], [4.216, 1.26, 15.428], [6.257, 0.326, 16.241], [9.523, 6.211, 15.715], [1.696, 5.782, 16.492], [8.364, 7.785, 13.662], [10.041, 4.056, 20.268], [2.564, 4.913, 14.176], [1.019, 6.786, 13.706], [4.696, 3.823, 14.753], [9.541, 5.961, 13.532], [9.776, 1.584, 13.58]]}, "structure_after_r2SCAN": {"cell_angstrom": [10.5, 10.5, 29.0], "elements": "O O Si O O O O Si O O O Si O O O Si O Si Si O O O O O O O Si O Si Si O O O Si O O Si O Si O Si O O O O Si O O Si O Si O O O O Si O O Si O O Si Si O O Si Si O Si Si O O O O Hf O O O O O O O O O Hf Hf O Hf Hf O O Hf O Hf O O O Hf O Hf Hf O O O O O O Hf Hf O O O Hf Hf O O Hf O Hf O O Hf O O O Hf O O O O Hf Hf O Hf O O O Hf O O O O Hf Hf Gd O O O Gd Gd Gd Gd O Ca O O O O Ca O O Gd O", "tags": "1000100110000110010010110010011010101111100110011111001110000100111100112212111222122212111221121121212122212211121212112222122111122211211121211111111111111111111", "positions_angstrom": [[6.725, 10.039, 9.118], [10.329, 9.98, 5.399], [3.38, 1.358, 6.102], [6.757, 5.049, 8.296], [0.921, 9.499, 9.824], [6.169, 8.656, 5.599], [4.841, 9.188, 7.781], [2.35, 7.922, 13.384], [7.631, 2.258, 11.971], [3.032, 5.545, 5.174], [8.821, 7.913, 5.475], [7.364, 7.682, 6.142], [7.902, 3.769, 6.327], [9.76, 9.689, 14.872], [2.781, 2.499, 10.169], [0.332, 0.782, 6.218], [10.494, 8.426, 7.507], [3.964, 2.172, 9.145], [10.331, 9.633, 8.597], [9.469, 2.91, 8.323], [9.044, 4.31, 10.722], [4.723, 3.605, 8.923], [4.929, 6.152, 9.765], [4.662, 0.831, 9.746], [10.488, 4.592, 6.619], [1.016, 7.548, 5.208], [10.099, 3.606, 9.655], [3.54, 8.05, 5.836], [9.413, 3.357, 6.763], [5.599, 7.352, 10.667], [1.907, 3.049, 12.61], [0.295, 0.471, 7.821], [0.269, 2.454, 10.534], [10.304, 8.426, 5.877], [5.742, 6.875, 12.143], [1.853, 0.997, 5.782], [1.072, 9.643, 11.43], [7.159, 7.636, 10.216], [3.972, 2.995, 15.518], [4.869, 3.218, 16.904], [1.674, 2.165, 11.283], [9.912, 2.078, 5.895], [6.963, 6.157, 5.839], [6.43, 4.226, 10.79], [0.724, 4.68, 9.1], [3.625, 4.202, 5.94], [1.872, 6.428, 7.34], [3.641, 7.027, 13.668], [7.594, 8.689, 9.092], [4.775, 8.734, 10.346], [5.693, 4.764, 9.471], [1.591, 0.636, 11.794], [3.558, 1.579, 7.709], [3.666, 2.724, 5.251], [7.875, 10.395, 13.105], [5.131, 9.869, 9.242], [7.38, 1.911, 14.687], [4.324, 0.111, 5.635], [2.386, 6.914, 5.856], [5.187, 4.408, 6.308], [7.48, 7.823, 7.742], [9.074, 9.336, 13.446], [4.714, 9.126, 6.18], [2.556, 3.998, 7.164], [10.189, 9.269, 12.223], [7.725, 3.835, 11.642], [8.151, 1.488, 13.315], [2.415, 3.416, 15.456], [6.7, 4.818, 6.685], [1.29, 4.928, 7.575], [2.269, 8.683, 11.958], [8.999, 9.371, 9.386], [6.388, 5.993, 23.337], [1.138, 8.747, 21.577], [2.308, 5.875, 18.194], [1.129, 6.019, 21.385], [4.371, 10.441, 17.405], [-0.364, 1.758, 18.966], [0.258, 4.446, 14.22], [4.642, 8.749, 21.565], [4.64, 0.774, 21.38], [6.388, 0.743, 23.333], [1.457, 9.66, 17.356], [2.885, 5.994, 23.331], [9.89, 9.867, 21.874], [8.136, 2.03, 22.97], [6.661, 6.182, 15.462], [8.136, 7.279, 22.967], [1.145, 2.95, 19.444], [3.033, 7.551, 19.117], [6.627, 8.48, 17.224], [4.638, 2.032, 22.964], [4.636, 3.498, 21.574], [4.655, 3.696, 18.869], [6.29, 9.73, 19.737], [9.887, 8.432, 23.402], [7.992, 0.433, 17.825], [10.573, 4.699, 16.226], [6.385, 8.434, 23.389], [4.444, 0.557, 19.231], [4.637, 7.284, 22.958], [5.888, 2.022, 19.326], [6.385, 3.184, 23.398], [4.357, 5.582, 17.991], [1.133, 3.495, 21.574], [9.885, 5.99, 23.337], [8.143, 8.744, 21.576], [0.831, 2.43, 14.309], [9.883, 4.614, 21.867], [9.884, 3.182, 23.394], [3.156, 2.16, 19.073], [9.227, 8.6, 17.18], [8.042, 9.042, 18.765], [2.884, 4.615, 21.867], [7.833, 3.322, 18.328], [2.891, 8.433, 23.388], [3.201, 10.311, 15.75], [9.891, 0.741, 23.346], [8.001, 7.035, 16.644], [0.687, 7.107, 18.308], [2.885, 3.183, 23.394], [2.89, 9.866, 21.863], [8.143, 0.768, 21.389], [4.639, 6.019, 21.381], [9.872, 9.474, 19.715], [1.136, 2.03, 22.966], [2.892, 0.742, 23.331], [10.152, 2.726, 16.034], [4.792, 9.432, 14.906], [1.489, 0.901, 15.372], [8.252, 5.051, 19.195], [6.388, 4.615, 21.868], [8.134, 3.49, 21.574], [1.134, 7.281, 22.966], [7.669, 6.991, 18.837], [1.152, 4.128, 17.898], [8.135, 6.018, 21.385], [1.319, 8.786, 19.144], [6.236, 4.824, 19.754], [2.861, 9.977, 19.842], [1.133, 0.772, 21.385], [2.842, 4.524, 19.77], [6.394, 9.867, 21.863], [8.022, 1.718, 19.295], [6.74, 4.024, 15.072], [7.817, 4.6, 13.075], [2.154, 8.924, 14.657], [8.871, 5.289, 17.314], [5.742, 7.685, 14.068], [0.593, 7.969, 15.949], [5.207, 7.168, 19.215], [10.174, 0.574, 16.731], [4.198, 1.448, 15.148], [6.278, 0.186, 16.059], [9.567, 6.45, 15.367], [1.75, 5.99, 16.228], [8.275, 7.918, 13.531], [9.99, 4.349, 19.868], [2.623, 5.045, 13.824], [1.068, 6.921, 13.451], [4.716, 3.974, 14.436], [9.547, 6.104, 13.19], [9.742, 1.72, 13.404]]}, "run_times": ["melt and quench of 2 cells with the learned potential PET-MAD, 64 runs (163 atoms): 2,271 to 5,568 s each on 4 vCPUs (AMD EPYC, Intel Xeon).", "r²SCAN relaxation in VASP, 127 runs (163 atoms): 936 to 10,244 s each on 16 vCPUs (AMD EPYC, Intel Xeon).", "HSE06 single point in VASP, 4 runs (163 atoms): 1,462 to 2,427 s each on 16 vCPUs (AMD EPYC, Intel Xeon)."]}